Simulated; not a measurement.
{"formula": "Rb2K3BaBr6", "space_group": "C2/m", "property": "plasma frequency and Fermi velocity", "method": {"name": "r²SCAN+rVV10", "program": "The DFT code and BoltzTraP2 26.3.1", "known_error": "In our tests on 28 metals, its plasma frequencies missed the measured ones by 13% in the median and were mostly too high, most of all in the magnets Fe and FeSn, at 1.7 and 2.6 times the measured."}, "notes": ["BoltzTraP2 interpolated the bands from 348 irreducible k-points. The sums over the Fermi surface are at 300 K, without spin–orbit coupling. The plasma frequency is Drude's, unscreened. All electrons are taken to have one mean free path λ, which isn't calculated. Correlations that make electrons heavier are left out."], "values": {"plasma_frequency_eV": 1.76, "rms_fermi_velocity_1e5_m_per_s": 3.95, "resistivity_times_mean_free_path_1e-16_ohm_m2": 70.9, "lowest_plasma_frequency_eV": 1.19, "highest_plasma_frequency_eV": 2.45, "resistivity_times_mean_free_path_along_best_axis_1e-16_ohm_m2": 38.9, "resistivity_times_mean_free_path_along_worst_axis_1e-16_ohm_m2": 139}, "structure": {"cell": {"a": 20.646, "b": 4.523, "c": 9.844, "beta": 103.94}, "sites": [["Rb", "4i", 0.3333, 0, 0.1639], ["K", "2a", 0, 0, 0], ["K", "4i", 0.3318, 0, 0.6679], ["Ba", "2c", 0, 0, 0.5], ["Br", "4i", 0.1643, 0, 0.5727], ["Br", "4i", 0.1639, 0, 0.0923], ["Br", "4i", 0.4963, 0, 0.7553]], "relaxed_in": "r²SCAN+rVV10", "starting_structure": "a calculated one from the Alexandria database"}, "ground_state": {"method": "r²SCAN+rVV10", "program": "dft", "energy_above_hull_meV_per_atom": 59, "magnetic_order": "none"}, "notes_on_the_results": {"notes": ["The plasma frequency is 2.45 eV along b, 1.39 along c and 1.19 normal to the bc plane, with a root mean square of 1.76. On their own k-mesh, these sums have 0.28 states per eV and atom at the Fermi level.", "The resistivity times λ is 38.9 × 10⁻¹⁶ Ω m² along b, 106 along c and 139 normal to the bc plane, with a harmonic mean of 70.9.", "The remaining notes are on the crystal's structure and ground state.", "The ground state's Fermi level lies about 0.7 eV above a gap of about 4.7 eV, with 1 electron between them for every 12 atoms."]}, "run_times": {"this_property": ["r²SCAN+rVV10 single point with band energies, 5 runs (12 atoms, 108 k-points): from 13 s to 33 s (both of those: bands at 320 k-points) on 16 vCPUs, summing to 1.7 min.", "BoltzTraP2, band interpolation and Boltzmann transport, 3 runs (12 atoms, 3 bands): from 2 s (50 irreducible k-points) to 2 s (348 irreducible k-points) on 4 vCPUs (Intel Xeon), summing to 6 s.", "Together these used 28 vCPU-minutes."]}}